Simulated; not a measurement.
{"formula": "TiPtAl", "space_group": "P6_3/mmc", "property": "surface energy and work function", "of": {"face": "(0 0 0 1)", "terminations": ["PtAl, with Ti at 1.35 Å beneath it as cut", "Ti, with PtAl at 1.39 Å beneath it as cut"]}, "method": {"name": "r²SCAN on a slab", "program": "dft", "known_error": "In our r²SCAN tests on four faces of Fe and Ni, work functions were 0.25 to 1.0 eV too low, and Fe's mean surface energy matched measurement; other magnets' are untested."}, "notes": ["Those differ slightly, which adds to the error of any difference between the runs, and can by itself fail a check.", "The slab was started in the crystal's magnetic order, and no other was tried at the face.", "The surface stress is rough: in our test on one face of a metal, it went from 0.8 to 1.9 N/m with the mesh and the thickness.", "The moments are sizes, for each element's outermost atoms, however deep those lie. Each is within a sphere whose radius is about 0.4 of its atom's shortest bond, so a change in that bond at the face changes the value by that alone.", "The cut breaks 17.9 Ti–Al (2.87 Å), 17.9 Ti–Pt (2.87 Å), 11.9 Pt–Al (2.74 Å) and 6.0 Ti–Ti (2.70 Å) bonds per nm², for the two new faces together.", "The slab's two sides differ, so its energy and stress are their means, and any pair of numbers is in the order of the terminations.", "The slab is bare and stoichiometric. A learned potential (PET-OMat) chose its cut and starting positions, from which r²SCAN relaxed it, with its middle held. A reconstruction may have been missed, and no other thickness was tried.", "The values leave out spin–orbit coupling.", "The remaining notes are on the crystal's structure and ground state.", "A real form can lie above another if it is made at high pressure or temperature. DFT can also misrank two forms, as r²SCAN puts rutile above anatase, and hcp Co above bcc.", "r²SCAN can give a metal moments that are too large, or that the real one lacks, and can choose the wrong order."], "caution": "The crystal's structure or ground state is in some doubt; see the notes after the results.", "values": {"mean_surface_energy_J_per_m2": 1.58, "work_function_eV": [4.63, 3.19], "mean_tensile_surface_stress_averaged_over_directions_N_per_m": 2.0, "outer_atoms_move_out_from_slab_middle_A": [{"Pt": -0.26, "Al": 0.09}, {"Ti": -0.26}], "moment_within_spheres_of_topmost_atoms_μB": [{"Ti": 0.22}, {"Ti": 0.57}], "their_moment_within_spheres_in_the_crystal_μB": [{"Ti": 0.4}, {"Ti": 0.4}]}, "structure": {"cell": {"a": 4.397, "c": 5.488}, "sites": [["Ti", "2a", 0, 0, 0], ["Pt", "2c", "1/3", "2/3", 0.25], ["Al", "2d", "1/3", "2/3", 0.75]], "relaxed_in": "r²SCAN", "starting_structure": "a calculated one from the Materials Project", "slab": {"atoms": 12, "thickness_A": 11.0, "surface_cell": {"a": 4.4, "b": 4.4, "gamma": 120.0}}}, "ground_state": {"method": "r²SCAN", "program": "dft", "energy_above_hull_meV_per_atom": 9, "magnetic_order": "antiferromagnetic"}, "notes_on_the_results": {"notes": ["Another cut of this face gives 1.59 J/m², as the mean of its two sides.", "The remaining notes are on the crystal's structure and ground state.", "The crystal lies 9 meV per atom above another structure of this formula, one built by analogy with a form of HfPtAl, in space group P-62c.", "In its magnetic order, a distortion shifts atoms by up to 0.02 Å, which is averaged out in the structure that is given."]}, "run_times": {"this_property": ["The learned potential PET-OMat, first guess at the structure, which DFT may not use (12 atoms): 7 s on 4 vCPUs (Intel Xeon).", "The learned potential PET-OMat, screening and relaxations of candidate slabs, 4 runs: from 32 s (at most 96 atoms, 1 face) to 3.2 min (at most 96 atoms, 12 faces) on 16 vCPUs (AMD EPYC), summing to 5.2 min.", "r²SCAN relaxation in a fixed cell, 3 runs (spin-polarised, cell with vacuum, 5 steps): from 18 s (12 atoms, 81 k-points) to 2.1 min (36 atoms, 36 k-points) on 16 vCPUs (AMD EPYC), summing to 2.8 min.", "r²SCAN single point, 7 runs (spin-polarised): from 22 s (12 atoms, 169 k-points, cell with vacuum) to 2.5 min (12 atoms, 1,170 k-points) on 16 vCPUs, summing to 9.1 min.", "r²SCAN relaxation in a fixed cell (60 atoms, 18 k-points, spin-polarised, cell with vacuum, 8 steps): 91 min on 16 vCPUs (AMD EPYC).", "Together these used 29 vCPU-hours.", "These runs were for 4 cuts of its faces together."]}}